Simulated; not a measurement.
{"formula": "Mg3ZnO4", "space_group": "Cm", "property": "vacancy", "of": {"defect": "O vacancy", "site": ["O", "2a", 0.3032, 0, 0.3046], "charge": 0}, "method": {"name": "r²SCAN supercell, relaxed in a fixed cell", "program": "dft", "known_error": "In 25 pure metals the vacancy's energy was 0.3 eV from the measured one on average and up to 1.1 eV off, and O's in twelve oxides 0.8 eV and up to 1.9; no alloy or metallic compound was checked, and of magnetic compounds only two oxides, whose O vacancies were 0.3 and 0.9 eV too high."}, "notes": ["It is in a supercell of 80 atoms that repeats every 10.0 Å.", "In the compound the chemical potential of O is at most its element's, and wherever it is lower, the vacancy costs less by as much.", "Only the neutral defect was calculated, though in a crystal with a gap a charged one may cost less.", "An element's sites are numbered in the order in which the structure lists them.", "The remaining notes are on the crystal's structure and ground state.", "The gap in r²SCAN is typically 20 to 30% too narrow, by our tests."], "caution": "The crystal's structure or ground state is in some doubt; see the notes after the results.", "structure": {"cell": {"a": 11.656, "b": 3.274, "c": 5.655, "beta": 119}, "sites": [["Mg", "2a", 0, 0, 0], ["Mg", "2a", 0.2488, 0, 0.915], ["Mg", "2a", 0.498, 0, 0.5028], ["Zn", "2a", 0.7461, 0, 0.4172], ["O", "2a", 0.0554, 0, 0.723], ["O", "2a", 0.3032, 0, 0.3046], ["O", "2a", 0.5503, 0, 0.2197], ["O", "2a", 0.8053, 0, 0.8086]], "relaxed_in": "r²SCAN", "starting_structure": "an ordered model of a disordered alloy, made by putting other elements into a structure from the Materials Project or the Crystallography Open Database and relaxing it with the learned potential PET-OMat"}, "values": {"formation_energy_with_its_atom_put_in_its_element_eV": 5.21, "the_same_with_no_atom_moved_eV": 5.49, "element_as": "O₂ molecules", "change_of_net_moment_muB": 0.0}, "ground_state": {"method": "r²SCAN", "program": "dft", "energy_above_hull_meV_per_atom": 82, "magnetic_order": "none"}, "notes_on_the_results": {"notes": ["Of the sites that DFT relaxed, the cheapest is O2.", "Relaxing moves the nearest atoms: 2 Mg by 0.06 Å outwards on average; 2 Zn by 0.26 Å inwards on average. The only distance that shortens by 0.4 Å or more, to under 3.6 Å, is Zn–Zn, from 3.27 to 2.77 Å.", "The crystal's gap in r²SCAN is 3.21 eV, and the vacancy leaves 2.0 electrons in it, about 1.1 eV above the valence band.", "A learned potential (PET-OMat) gave DFT its first guesses, and found no other low minimum by pushing the atoms around this vacancy. Also relaxed: O4, 0.60 eV higher (its largest move is Zn's 0.31 Å and its highest filled level lies about 1.4 eV above the valence band); O3, 0.62 eV higher (its largest move is Zn's 0.32 Å and its highest filled level lies about 1.4 eV above the valence band). A further site was relaxed only with that potential, which puts O1 higher, though it can misrank them.", "The remaining notes are on the crystal's structure and ground state.", "Another structure of this formula, one from the Materials Project in space group Pm-3m, lies 60 meV per atom below the crystal."]}, "run_times": {"this_property": ["The learned potential PET-OMat, relaxations of a supercell with a vacancy (79 atoms, 4 defect positions): 43 s on 16 vCPUs (Intel Xeon).", "r²SCAN relaxation in a fixed cell, 6 runs (9 k-points): from 23 s to 39 s (both of those: 79 atoms, 4 steps) on 16 vCPUs, summing to 2.9 min.", "r²SCAN single point, 14 runs (79 atoms): from 17 s (9 k-points) to 69 s (3×3×3 k-mesh) on 16 vCPUs (AMD EPYC), summing to 8.7 min.", "r²SCAN single point, 2 runs (8 atoms): 7 s (90 k-points) and 11 s (270 k-points) on 4 vCPUs (AMD EPYC).", "Together these used 3.3 vCPU-hours.", "Its runs, timed or not, include those on the perfect crystal, but not any shared ones behind its element's energy."]}}